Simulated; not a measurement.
{"formula": "Mg10In6Ga", "space_group": "P-31m", "property": "relaxed structure and formation energy", "method": {"name": "r²SCAN", "program": "dft", "known_error": "On alloys and other crystals with few anions or none in our tests, it missed measured formation enthalpies by 0.05 eV per atom and volumes by 1.5% on average. Its competing phases and elements may have used any of our builds. Put on one zero, their energies agreed within 0.13 meV per atom in nine of ten, but about one magnetic run in fifty ended in another state."}, "notes": ["A learned potential took the relaxation's first steps, and DFT finished it. No distortion of lower symmetry was looked for, except any that an order of spins or orbitals brings, so the crystal may be unstable against one.", "The hull is built from a list of measured and predicted phases of these elements, in the same method. Most of those were relaxed by a learned potential and then loosely by DFT, which in a few left the potential's cell as it was.", "The states at the Fermi level are averaged over about 0.1 eV.", "A label such as Mg1 counts that element's sites, in the structure's order.", "The formation energy is relative to hcp Mg, tetragonal In and α-Ga.", "Our list of phases has no other structure of this formula, so none was compared."], "values": {"formation_energy_eV_per_atom": -0.081, "energy_above_hull_meV_per_atom": 59, "cohesive_energy_eV_per_atom": 2.1, "band_gap_eV": 0.0, "states_at_fermi_level_per_eV_per_atom": 0.42, "unenhanced_sommerfeld_coefficient_mJ_per_K2_per_mol_of_atoms": 0.99, "density_g_per_cm3": 4.28, "volume_Å3_per_atom": 22.87, "magnetic_order": "none", "dimensions_of_bonding": 3, "is_polar": false, "nearest_neighbours_Å": {"Mg–Ga": 2.82, "Mg–In": 2.96, "Mg–Mg": 3.0}, "neighbours": {"Mg1": "8 Mg (2 at 3.00 and 6 at 3.62 Å) and 6 In at 3.05 Å", "Mg2": "8 Mg (2 at 3.00 and 6 at 3.50 Å) and 6 In at 3.10 Å", "Mg3": "1 Ga at 2.82 Å, 5 In at 2.96 to 3.27 Å and 6 Mg (2 at 3.50, 2 at 3.55 and 2 at 3.62 Å)", "In": "9 Mg at 2.96 to 3.27 Å and 1 In at 3.50 Å", "Ga": "6 Mg at 2.82 Å [octahedron]"}, "shortest_distances_of_other_pairs_Å": {"In–Ga": 3.64}, "lowest_mixture_of_other_formulas": [{"formula": "Mg6In2Ga", "space_group": "P-62m", "share_of_atoms": 0.529, "formation_energy_eV_per_atom": -0.145, "structure_is_from": "Alexandria"}, {"formula": "MgIn", "space_group": "P4/mmm", "share_of_atoms": 0.471, "formation_energy_eV_per_atom": -0.136, "structure_is_from": "the Materials Project"}], "energy_above_that_mixture_meV_per_atom": 59}, "structure": {"cell": {"a": 8.645, "c": 6.007}, "sites": [["Mg", "2c", "1/3", "2/3", 0], ["Mg", "2d", "1/3", "2/3", 0.5], ["Mg", "6k", 0.2641, 0, 0.2742], ["In", "6k", 0.3866, 0, 0.7587], ["Ga", "1a", 0, 0, 0]], "relaxed_in": "r²SCAN", "before_relaxation": {"source": "a calculated one from the Alexandria database", "space_group": "P-31m", "cell": {"a": 8.685, "c": 6.124}, "sites": [["Mg", "2c", "1/3", "2/3", 0], ["Mg", "2d", "1/3", "2/3", 0.5], ["Mg", "6k", 0.2626, 0, 0.2867], ["In", "6k", 0.3857, 0, 0.7651], ["Ga", "1a", 0, 0, 0]]}}, "notes_on_the_results": {"notes": ["No moments survive from a start with parallel spins."]}, "run_times": {"relaxation_and_ground_state": ["The learned potential PET-MAD, first guess at the structure, which DFT may not use (17 atoms): 14 s on 4 vCPUs (Intel Xeon).", "r²SCAN single point, 2 runs (17 atoms): 8 s (96 k-points, light settings) and 46 s (36 k-points, spin-polarised) on 4 vCPUs (Intel Xeon).", "r²SCAN single point, 2 runs (17 atoms): 12 s (96 k-points, spin-polarised, light settings) and 14 s (288 k-points) on 16 vCPUs (Intel Xeon).", "r²SCAN relaxation (17 atoms, 96 k-points, 5 steps): 12 s on 16 vCPUs (Intel Xeon).", "r²SCAN single point with band energies (17 atoms, 175 k-points, bands at 90 k-points): 18 s on 16 vCPUs (Intel Xeon).", "Together these used 19 vCPU-minutes."]}}